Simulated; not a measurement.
{"formula": "HfTi2Pt4Sb4", "space_group": "I-42m", "property": "surface energy and band edges", "of": {"face": "(1 0 1)", "termination": "half a plane of Sb, with Pt at 0.73 Å beneath it as cut"}, "method": {"name": "r²SCAN on a slab, with HSE06 for the band edges that are marked so", "program": "dft", "known_error": "In our tests on ten faces, ionisation energies were on average 0.4 eV off in HSE06 and 0.8 in r²SCAN, and up to 1.1 and 1.7 too low (MgO), and seven faces' affinities 0.3 and 0.4 eV off on average, and up to 0.9 and 1.2; the surface energy is untested."}, "notes": ["The band edges are the crystal's own, and leave out the face's states in the gap.", "The cut leaves half of one plane on each side, and a face that ends in a whole plane can have very different values.", "The cut breaks 9.3 Pt–Sb (2.64 to 2.76 Å), 6.9 Ti–Sb (3.07 to 3.14 Å), 4.6 Ti–Pt (2.64 Å) and 2.3 Hf–Sb (3.13 Å) bonds per nm², for the two new faces together.", "The slab is bare and stoichiometric. A learned potential (PET-OMat) chose its cut and starting positions, from which r²SCAN relaxed it, with its middle held. A reconstruction may have been missed.", "The remaining notes are on the crystal's structure and ground state.", "With spin–orbit coupling a gap in r²SCAN is usually too narrow, so it needn't be nearer the real one than the gap without."], "caution": "The crystal's structure or ground state is in some doubt; see the notes after the results.", "structure": {"cell": {"a": 6.268, "c": 12.271}, "sites": [["Hf", "2a", 0, 0, 0], ["Ti", "4d", 0, 0.5, 0.25], ["Pt", "8i", 0.2362, 0.2362, 0.1336], ["Sb", "4c", 0, 0.5, 0], ["Sb", "4e", 0, 0, 0.2663]], "relaxed_in": "r²SCAN", "starting_structure": "a calculated one from the Open Quantum Materials Database", "slab": {"atoms": 66, "thickness_A": 16.7, "surface_cell": {"a": 6.27, "b": 13.78, "gamma": 90.0}}}, "values": {"surface_energy_J_per_m2": 1.41, "ionisation_energy_eV": 4.89, "electron_affinity_eV": 3.86, "ionisation_energy_hse06_eV": 5.01, "electron_affinity_hse06_eV": 3.47, "gap_at_face_eV": 0.12, "filled_surface_states_above_valence_top_eV": 0.4, "empty_surface_states_below_conduction_bottom_eV": 0.51, "tensile_surface_stress_averaged_over_directions_N_per_m": 1.2, "outer_atoms_move_out_from_slab_middle_A": {"Sb": -0.18}}, "ground_state": {"method": "r²SCAN", "program": "dft", "energy_above_hull_meV_per_atom": 8, "magnetic_order": "none"}, "notes_on_the_results": {"notes": ["The values leave out spin–orbit coupling, which takes the crystal's gap from 1.03 to 0.90 eV, and can move both band edges.", "Another cut of this face gives 1.4 J/m², as the mean of its two sides.", "Another cut of this face gives 1.39 J/m², as the mean of its two sides.", "The remaining notes are on the crystal's structure and ground state.", "Without spin–orbit coupling, a narrow gap in r²SCAN of a compound of Sb, Te, Hg or Tl can be too wide as well as too narrow."]}, "run_times": {"this_property": ["The learned potential PET-OMat, first guess at the structure, which DFT may not use (11 atoms): 13 s on 4 vCPUs (AMD EPYC).", "The learned potential PET-OMat, screening and relaxations of candidate slabs, 4 runs (at most 128 atoms): from 38 s (1 face) to 3.4 min (12 faces) on 16 vCPUs, summing to 7.1 min.", "r²SCAN single point, 29 runs: from 16 s (44 atoms, 8 k-points, cell with vacuum) to 6.7 min (66 atoms, 45 k-points, cell with vacuum) on 16 vCPUs, summing to 48 min.", "r²SCAN single point, 8 runs: from 20 s (11 atoms, 4×4×4 k-mesh) to 6.8 min (33 atoms, 16 k-points, cell with vacuum) on 4 vCPUs (Intel Xeon), summing to 15 min.", "r²SCAN relaxation in a fixed cell, 16 runs (cell with vacuum): from 21 s (33 atoms, 9 k-points, 6 steps) to 5.2 min (66 atoms, 18 k-points, 5 steps) on 16 vCPUs, summing to 27 min.", "HSE06 single point with band energies (11 atoms, 75 k-points, bands at 3 k-points): 61 s on 16 vCPUs (Intel Xeon).", "r²SCAN single point with band energies, 2 runs (11 atoms, bands at 1 k-point): 16 s (32 k-points) and 23 s (75 k-points) on 4 vCPUs (Intel Xeon).", "r²SCAN single point with band energies, 3 runs (66 atoms, cell with vacuum): from 5.0 min (12 k-points, bands at 17 k-points) to 9.7 min (45 k-points, bands at 17 k-points) on 16 vCPUs (Intel Xeon), summing to 22 min.", "HSE06 single point, 6 runs (cell with vacuum): from 63 s (22 atoms, 12 k-points) to 8.2 min (44 atoms, 6 k-points) on 16 vCPUs, summing to 21 min.", "Together these used 34 vCPU-hours.", "These runs were for 7 cuts of its faces together."]}}